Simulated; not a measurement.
{"title": "SiH₃Cl(g) → SiH₃* + Cl*, at two neighbouring rebonded atoms at a step's foot (bare Si and bare Si) on otherwise H-covered Si(001)-2×1 with rebonded SB steps", "sort": "dissociative adsorption", "process": "epitaxy on Si from the vapour, or its doping, pretreatment or contamination", "equation": "SiH₃Cl(g) → SiH₃* + Cl*", "surface": "H-covered Si(001)-2×1 with rebonded SB steps: a strip of the top layer, three dimers long, that repeats every eight surface spacings. The steps cross its dimer rows, and the lower terrace's first atoms are bonded to their edges. Each dangling bond bears H, except at the reacting site. The site is two neighbouring rebonded atoms at a step's foot (Si and Si), which are bare. What it costs to uncover a site isn't counted. In the equation, * marks a group on the surface.", "molecules": ["chlorosilane"], "series": [{"series": "dissociative adsorption, as the face changes (reaction: SiH₃Cl(g) → SiH₃* + Cl*; crystal: Si; cover of the other sites: H)", "what_changes": "the face", "here": "(001)-2×1 with rebonded SB steps, at two neighbouring rebonded atoms at a step's foot (bare Si and bare Si)"}, {"series": "dissociative adsorption, as the reaction changes (crystal: Si; face: (001)-2×1 with rebonded SB steps; cover of the other sites: H; at two neighbouring rebonded atoms at a step's foot (bare Si and bare Si))", "what_changes": "the reaction", "here": "SiH₃Cl(g) → SiH₃* + Cl*"}, {"series": "dissociative adsorption, as the site changes (reaction: SiH₃Cl(g) → SiH₃* + Cl*; crystal: Si; face: (001)-2×1 with rebonded SB steps; cover of the other sites: H)", "what_changes": "the site", "here": "at two neighbouring rebonded atoms at a step's foot (bare Si and bare Si)"}], "method": {"slab": "The slab has 7 atomic layers, and was built at the bulk's r²SCAN+rVV10 lattice constants. Its lowest two layers are held, as is the underside's ending of H. The top's reconstruction and cover were chosen, and weren't tested against others. For this record DFT relaxed all but the 128 held atoms of the slab's 294 (Si₂₀₄H₉₀), in a periodic cell of 15.37 by 30.75 Å at 90° (4.73 nm²) that is 25 Å high.", "dft": "Plane-wave PAW DFT in our DFT code, with a cutoff of 510 eV (around which the plane waves fade out), the single k-point (0.25, 0.25), Gaussian smearing of 0.02 eV and a dipole correction. Each gas is one molecule in a box, at the same cutoff. Structures were converged on r²SCAN+rVV10's own forces, to 0.03 eV/Å unless a doubt says otherwise, by our optimiser, in which a learned potential only chooses the next point. Each energy is then a single point with a search for lower electronic states, magnetic ones included. The values in HSE06-D3(BJ), rev-vdW-DF2 and RPBE are such single points on r²SCAN+rVV10's structures, and not those methods' own minima or saddles. RPBE has no dispersion term, so can put a state that dispersion binds, as it does a large adsorbed molecule, far too high.", "search": "Paths were searched with the potential PET-MAD (PET-MAD-S 1.6, learned from r²SCAN without spin), with D3(BJ) added. From 2 choices of reacting atoms it relaxed 101 poses with the bonds half made, tried to climb from 7 of them to saddles, and drove the bonds from 10 other starts, and found 10 paths, repeats included. 3 of the lowest paths were then tried in DFT. The record gives one that runs downhill from the gas if there is one, and otherwise the lowest, preferring those without side reactions. Each saddle has a negative curvature in DFT, and was followed down on both sides. A lower path, or another reaction altogether, may exist. Any barrier between the gas and the path's start wasn't searched for in DFT.", "zero_point_terms": "They are harmonic, from the vibrations of 12 atoms at and around the reacting bonds, with all the others held. Each is for r²SCAN+rVV10's own states, and needn't suit a method whose value is between others."}, "known_errors": ["This sort of step missed our check against measurements. Against 3 measured activation energies of hydrides' and HCl's sticking on Si(001) and Ge(001), with zero-point terms added and the lowest of our mechanisms for each, r²SCAN+rVV10 was off by 0.33 eV on average (98% of their mean size), and too low in each. On the same structures the error was 0.26 eV (77%) in HSE06-D3(BJ), 0.21 eV (62%) in rev-vdW-DF2, 0.19 eV (57%) in RPBE. An apparent activation energy of sticking is only a rough measure of the saddle's energy from the gas.", "In 94 random steps of this kind, a second search with two to four times the tries found a path more than 0.1 eV lower, or one with no barrier, in 6, where barriers averaged 1.0 eV. Six slower ones hadn't ended, and neither search can find a mechanism that wasn't among its routes.", "On our structures, mostly of non-metals, VASP's single points repeated 133 of r²SCAN+rVV10's barriers to 0.008 eV on average (1% of their mean size), and 159 reaction energies to 0.012 eV (1%). A finer k-mesh moved such values by under 0.01 eV on average (under 1%), and by 0.17 eV at most.", "Energies are electronic ones, extrapolated to no smearing, with no zero-point, thermal or entropy terms and no spin–orbit coupling. They hold for this slab and coverage, and the slab's size wasn't varied for this case."], "reacting_bonds": {"site_and_mechanism": "SiH₃ goes to a surface Si atom and Cl to the other", "bonds_to_form": ["Si295–Si23", "Cl296–Si24"], "bonds_to_break": ["Si295–Cl296"]}, "outcome": "One saddle was found on the path.", "values": [{"quantity": "barrier", "definition": "The energy of the saddle less that of the adsorbed complex. The path itself starts 0.08 eV above the latter, and no barrier between those two was calculated.", "eV": {"r²SCAN+rVV10": 0.21, "HSE06-D3(BJ)": 0.1, "rev-vdW-DF2": -0.01, "RPBE": 0.18}, "agreement": "The slab's 3 methods with dispersion lie on both sides of zero, and span 0.22 eV, or 105% of r²SCAN+rVV10's value.", "zero_point_term_to_add_eV": {"r²SCAN+rVV10": -0.01}}, {"quantity": "saddle's energy from the gas", "definition": "The energy of the saddle less that of the reactants apart. It's negative where the saddle lies below the gas's level.", "eV": {"r²SCAN+rVV10": -0.1, "HSE06-D3(BJ)": -0.32, "rev-vdW-DF2": -0.32, "RPBE": 0.34}, "agreement": "The slab's 3 methods with dispersion agree on the sign, and span 0.22 eV. RPBE, without dispersion, has the opposite sign to r²SCAN+rVV10.", "zero_point_term_to_add_eV": {"r²SCAN+rVV10": 0.0}}, {"quantity": "reverse barrier", "definition": "The energy of the saddle less that of the path's end.", "eV": {"r²SCAN+rVV10": 2.45, "HSE06-D3(BJ)": 2.4, "rev-vdW-DF2": 2.25, "RPBE": 2.4}, "agreement": "The slab's 3 methods with dispersion span 0.20 eV, or 8% of r²SCAN+rVV10's value.", "zero_point_term_to_add_eV": {"r²SCAN+rVV10": -0.02}}, {"quantity": "largest rise", "definition": "Each method's own largest rise from one state to a later one, between the reactants and the products, among the states that it calculated. In r²SCAN+rVV10 it's from the adsorbed complex to the saddle.", "eV": {"r²SCAN+rVV10": 0.21, "HSE06-D3(BJ)": 0.1, "rev-vdW-DF2": 0.0, "RPBE": 0.34}, "agreement": "The slab's 3 methods with dispersion span 0.21 eV, or 100% of r²SCAN+rVV10's value.", "zero_point_term_to_add_eV": {"r²SCAN+rVV10": -0.01}}, {"quantity": "adsorption energy", "definition": "The energy of the adsorbed complex less that of the reactants apart. It's negative where the gas binds, before it reacts. Only places near the reacting sites were searched.", "eV": {"r²SCAN+rVV10": -0.31, "HSE06-D3(BJ)": -0.42, "rev-vdW-DF2": -0.31, "RPBE": 0.15}, "agreement": "The slab's 3 methods with dispersion agree on the sign, and span 0.11 eV, or 35% of r²SCAN+rVV10's value. RPBE, without dispersion, has the opposite sign to r²SCAN+rVV10.", "zero_point_term_to_add_eV": {"r²SCAN+rVV10": 0.01}}, {"quantity": "reaction energy", "definition": "The energy of the path's end less that of the reactants apart. It's negative where the step releases energy. The product is the minimum in which this path ends, and may not be the lowest.", "eV": {"r²SCAN+rVV10": -2.55, "HSE06-D3(BJ)": -2.72, "rev-vdW-DF2": -2.57, "RPBE": -2.06}, "agreement": "The slab's 3 methods with dispersion agree on the sign, and span 0.17 eV, or 7% of r²SCAN+rVV10's value. RPBE, without dispersion, has the same sign as r²SCAN+rVV10.", "zero_point_term_to_add_eV": {"r²SCAN+rVV10": 0.02}}], "rate_constants": {"about": "log₁₀ of rates in s⁻¹ over one saddle at one site, by harmonic transition-state theory. Each takes its method's energies, and r²SCAN+rVV10's quantum vibrations of the atoms that the zero-point terms cover, with those under 50 cm⁻¹ raised to that. The spread is that of the methods with dispersion. It isn't the whole error, since tunnelling, other paths, anharmonic motion and the other atoms' entropy are left out. None is given where a barrier is too low for the theory, or from a molecule that the method binds by under 3kT. They haven't been checked against measurements, and aren't rates of growth or etching.", "tables": [{"of": "From the gas over the saddle. It's for a free site and an ideal gas at 1 Torr, and holds while adsorbed molecules mostly desorb again. None is given where they would mostly fill the site.", "rates": [{"celsius": 400, "log10_per_second": {"r²SCAN+rVV10": 2.3, "HSE06-D3(BJ)": 3.9, "rev-vdW-DF2": 3.9, "RPBE": -1.0}, "spread_in_decades": 1.6}, {"celsius": 600, "log10_per_second": {"r²SCAN+rVV10": 2.3, "HSE06-D3(BJ)": 3.5, "rev-vdW-DF2": 3.5, "RPBE": -0.3}, "spread_in_decades": 1.2}, {"celsius": 800, "log10_per_second": {"r²SCAN+rVV10": 2.3, "HSE06-D3(BJ)": 3.3, "rev-vdW-DF2": 3.4, "RPBE": 0.3}, "spread_in_decades": 1.1}, {"celsius": 1000, "log10_per_second": {"r²SCAN+rVV10": 2.4, "HSE06-D3(BJ)": 3.3, "rev-vdW-DF2": 3.3, "RPBE": 0.7}, "spread_in_decades": 0.9}]}, {"of": "From the adsorbed complex over the saddle. The molecule can desorb instead, so this doesn't rank gases by how readily they react.", "rates": [{"celsius": 400, "log10_per_second": {"r²SCAN+rVV10": 10.0, "HSE06-D3(BJ)": 10.7, "rev-vdW-DF2": null, "RPBE": null}}, {"celsius": 600, "log10_per_second": {"r²SCAN+rVV10": 10.3, "HSE06-D3(BJ)": 10.9, "rev-vdW-DF2": null, "RPBE": null}}, {"celsius": 800, "log10_per_second": {"r²SCAN+rVV10": 10.5, "HSE06-D3(BJ)": 11.0, "rev-vdW-DF2": null, "RPBE": null}}, {"celsius": 1000, "log10_per_second": {"r²SCAN+rVV10": null, "HSE06-D3(BJ)": 11.1, "rev-vdW-DF2": null, "RPBE": null}}]}, {"of": "Backwards from the path's end over the saddle.", "rates": [{"celsius": 400, "log10_per_second": {"r²SCAN+rVV10": -5.8, "HSE06-D3(BJ)": -5.5, "rev-vdW-DF2": -4.3, "RPBE": -5.4}, "spread_in_decades": 1.5}, {"celsius": 600, "log10_per_second": {"r²SCAN+rVV10": -1.6, "HSE06-D3(BJ)": -1.4, "rev-vdW-DF2": -0.5, "RPBE": -1.3}, "spread_in_decades": 1.1}, {"celsius": 800, "log10_per_second": {"r²SCAN+rVV10": 1.0, "HSE06-D3(BJ)": 1.2, "rev-vdW-DF2": 1.9, "RPBE": 1.2}, "spread_in_decades": 0.9}, {"celsius": 1000, "log10_per_second": {"r²SCAN+rVV10": 2.8, "HSE06-D3(BJ)": 3.0, "rev-vdW-DF2": 3.6, "RPBE": 3.0}, "spread_in_decades": 0.8}]}]}, "notes": ["In the potential, 2 of the 10 paths that were found reached the product with no saddle."], "states": {"about": "All of these are r²SCAN+rVV10's, unless a key names another method. An atom's number is its place in the cell, and a bonded neighbour is any atom within about 1.3 times the sum of the covalent radii, which at a saddle can be a mere contact. Energies count from the surface before the step, with any arriving gas far away. An imaginary wavenumber is from DFT's curvature along a direction that the optimiser's model gave, so its size is a lower limit. Stiff vibrations are the harmonic ones above 1300 cm⁻¹, of the atoms around the reacting bonds alone. Bader's charges are left out where their basins were doubtful, and on a slab with covalent bonds between like atoms, where their signs can mislead. Löwdin's are on another scale, and are too positive by the electrons that their orbitals miss, as their mean shows. Atoms' moments are Hirshfeld's. A slab's gap and edges are those of the whole thin slab at its k-points, surface states and underside included, so they aren't the material's own. Those points omit Γ, so they can overstate even the slab's gap, and serve only to compare states. Where a molecule has no bound empty level, its LUMO is a state of its box. The dipole is the whole cell's, and is positive where its positive end is on top.", "in_order": [{"state": "the surface before the step", "is": "a minimum", "bonded_neighbours_Å": {"Si23": "Si55 2.37, Si54 2.38, Si27 2.50", "Si24": "Si55 2.37, Si56 2.38, Si28 2.50"}, "loewdin_charges_e": {"Si23": 0.04, "Si24": 0.04, "mean of all atoms": 0.04}, "moments_muB": {"cell": 0.0, "Si24": -0.59, "Si23": 0.59}, "gap_eV": {"r²SCAN+rVV10": 1.2, "HSE06-D3(BJ)": 1.56}, "band_edges_from_the_vacuum_eV": {"r²SCAN+rVV10": {"highest_filled": -5.09, "lowest_empty": -3.89}, "HSE06-D3(BJ)": {"highest_filled": -5.27, "lowest_empty": -3.71}}, "dipole_e_Å": 0.45}, {"state": "the arriving gas", "is": "a molecule of SiH₃Cl", "lengths_Å": {"Si295–Cl296": 2.05}, "stiff_vibrations_per_cm": [2246, 2255, 2256], "bonded_neighbours_Å": {"Si295": "H298 1.48, H297 1.48, H299 1.48, Cl296 2.05", "Cl296": "Si295 2.05"}, "loewdin_charges_e": {"Si295": 0.8, "Cl296": -0.26, "mean of all atoms": 0.06}, "homo_lumo_gap_eV": {"r²SCAN+rVV10": 7.31, "HSE06-D3(BJ)": 7.88}}, {"state": "the adsorbed complex", "is": "a minimum off the path, the lowest that was found with the gas whole, which may lie at another site", "energy_eV": -0.31, "lengths_Å": {"Si295–Cl296": 2.06, "Si295–Si23": 3.82, "Cl296–Si23": 3.79}, "stiff_vibrations_per_cm": [2231, 2248, 2257], "bonded_neighbours_Å": {"Si23": "Si55 2.37, Si54 2.38, Si27 2.50", "Si295": "H299 1.48, H297 1.48, H298 1.48, Cl296 2.06", "Cl296": "Si295 2.06"}, "loewdin_charges_e": {"Si23": 0.03, "Si295": 0.77, "Cl296": -0.25, "mean of all atoms": 0.04}, "moments_muB": {"cell": 0.0, "Si24": -0.58, "Si23": 0.55}, "gap_eV": {"r²SCAN+rVV10": 1.19, "HSE06-D3(BJ)": 1.54}, "dipole_e_Å": 0.56}, {"state": "the path's start", "is": "a minimum", "energy_eV": -0.22, "lengths_Å": {"Si295–Si23": 3.78, "Cl296–Si24": 2.52, "Si295–Cl296": 2.13}}, {"state": "the saddle", "is": "a saddle", "energy_eV": -0.1, "lengths_Å": {"Si295–Si23": 3.04, "Cl296–Si24": 2.36, "Si295–Cl296": 2.23}, "angles_deg": {"Cl296–Si295–Si23": 86, "Si295–Cl296–Si24": 113}, "imaginary_wavenumber_per_cm": 147, "stiff_vibrations_per_cm": [2158, 2199, 2275], "bonded_neighbours_Å": {"Si23": "Si55 2.40, Si54 2.45, Si27 2.56", "Si24": "Cl296 2.36, Si55 2.36, Si56 2.40, Si28 2.49", "Si295": "H299 1.47, H297 1.48, H298 1.49, Cl296 2.23", "Cl296": "Si295 2.23, Si24 2.36"}, "loewdin_charges_e": {"Si23": -0.19, "Si24": 0.28, "Si295": 0.69, "Cl296": -0.09, "mean of all atoms": 0.04}, "gap_eV": {"r²SCAN+rVV10": 1.07, "HSE06-D3(BJ)": 1.47}, "dipole_e_Å": 0.61}, {"state": "the path's end", "is": "a minimum", "energy_eV": -2.55, "lengths_Å": {"Si295–Si23": 2.34, "Cl296–Si24": 2.09, "Si295–Cl296": 3.85}, "stiff_vibrations_per_cm": [2198, 2207, 2224], "bonded_neighbours_Å": {"Si23": "Si295 2.34, Si55 2.39, Si54 2.41, Si27 2.51", "Si24": "Cl296 2.09, Si55 2.39, Si56 2.39, Si28 2.51", "Si295": "H298 1.48, H297 1.49, H299 1.49, Si23 2.34", "Cl296": "Si24 2.09"}, "loewdin_charges_e": {"Si23": 0.03, "Si24": 0.38, "Si295": 0.41, "Cl296": -0.24, "mean of all atoms": 0.04}, "gap_eV": {"r²SCAN+rVV10": 1.42, "HSE06-D3(BJ)": 1.85}, "dipole_e_Å": 0.35}]}, "structures": {"about": "Positions in Å of the reacting groups and the atoms that hold them, with the vacuum along +z. The slab is periodic in its plane, so two bonded atoms may be printed a cell apart. The minima and saddles are r²SCAN+rVV10's.", "the path's start": "Si23 7.70 10.52 14.07; Si24 11.44 10.70 13.44; Si27 7.75 13.06 13.60; Si28 11.46 13.19 13.53; Si54 5.85 9.90 12.60; Si55 9.44 9.84 12.53; Si56 13.48 9.85 12.54; Si295 10.03 8.36 16.12; Cl296 11.34 10.01 15.86; H297 9.74 7.85 14.77; H298 10.86 7.41 16.90; H299 8.88 8.86 16.88", "the saddle": "Si23 7.79 10.55 14.00; Si24 11.41 10.69 13.49; Si27 7.76 13.08 13.59; Si28 11.46 13.19 13.54; Si54 5.87 9.88 12.63; Si55 9.47 9.87 12.43; Si56 13.47 9.85 12.59; Si295 9.23 8.63 15.88; Cl296 10.96 10.03 15.71; H297 8.92 7.90 14.63; H298 10.08 7.69 16.66; H299 8.21 9.12 16.81", "the path's end": "Si23 7.71 10.63 13.76; Si24 11.51 10.63 13.70; Si27 7.75 13.14 13.56; Si28 11.47 13.14 13.57; Si54 5.77 9.88 12.56; Si55 9.60 9.85 12.52; Si56 13.47 9.87 12.55; Si295 7.67 9.83 15.96; Cl296 11.51 9.91 15.66; H297 8.08 8.40 15.99; H298 8.57 10.62 16.84; H299 6.28 9.94 16.49"}, "run_times": ["relaxations with the learned potential PET-MAD and D3(BJ) (294 atoms): 71 s on 8 vCPUs (AMD EPYC).", "r²SCAN+rVV10 relaxation in our DFT code, with the learned potential PET-MAD choosing the steps, 7 runs (294 to 299 atoms): 147 to 1,146 s each on 16 vCPUs (AMD EPYC, Intel Xeon).", "a run of our DFT code that needed more memory, 14 runs (294 to 299 atoms): 165 to 494 s each on 16 vCPUs (AMD EPYC, Intel Xeon).", "r²SCAN+rVV10 single point in our DFT code, with a search for lower electronic states, 11 runs (294 to 299 atoms): 276 to 699 s each on 32 vCPUs (AMD EPYC, Intel Xeon).", "search for the step's paths with the learned potential PET-MAD and D3(BJ) (299 atoms): 2,091 s on 16 vCPUs (Intel Xeon).", "r²SCAN+rVV10 relaxation of a molecule in our DFT code, with the learned potential PET-MAD choosing the steps (5 atoms): 15 s on 8 vCPUs (AMD EPYC).", "r²SCAN+rVV10 single point of a molecule in our DFT code, with a search for lower electronic states (5 atoms): 17 s on 8 vCPUs (AMD EPYC).", "r²SCAN+rVV10 search for saddles and their ends in our DFT code, with the learned potential PET-MAD choosing the steps (299 atoms): 9,580 s on 16 vCPUs (AMD EPYC).", "r²SCAN+rVV10 relaxation in our DFT code, with the learned potential PET-MAD choosing the steps (299 atoms): 554 s on 32 vCPUs (AMD EPYC).", "rev-vdW-DF2 single point of a molecule in our DFT code, with a search for lower electronic states (5 atoms): 19 s on 8 vCPUs (AMD EPYC).", "RPBE single point of a molecule in our DFT code, with a search for lower electronic states (5 atoms): 10 s on 8 vCPUs (AMD EPYC).", "HSE06-D3(BJ) single point of a molecule in our DFT code, with a search for lower electronic states (5 atoms): 18 s on 8 vCPUs (AMD EPYC).", "rev-vdW-DF2 single point in our DFT code, with a search for lower electronic states (294 atoms): 193 s on 32 vCPUs (AMD EPYC).", "RPBE single point in our DFT code, with a search for lower electronic states (294 atoms): 296 s on 16 vCPUs (AMD EPYC).", "HSE06-D3(BJ) single point in our DFT code, with a search for lower electronic states (294 atoms): 47 s on one H200.", "rev-vdW-DF2 single points on 3 structures in our DFT code, with a search for lower electronic states (299 atoms): 659 s on 32 vCPUs (AMD EPYC).", "RPBE single points on 3 structures in our DFT code, with a search for lower electronic states (299 atoms): 1,416 s on 16 vCPUs (Intel Xeon).", "HSE06-D3(BJ) single points on 3 structures in our DFT code, with a search for lower electronic states (299 atoms): 139 s on one H200.", "r²SCAN+rVV10 force constants by finite differences in our DFT code, 4 runs (294 to 299 atoms): 2,870 to 13,165 s each on 16 vCPUs (AMD EPYC).", "r²SCAN+rVV10 force constants by finite differences in our DFT code (5 atoms): 81 s on 8 vCPUs (AMD EPYC)."]}